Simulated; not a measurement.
{"formula": "TiTaMo", "space_group": "P3m1", "property": "relaxed structure and formation energy", "method": {"name": "r²SCAN", "program": "dft", "known_error": "On alloys and other crystals with few anions or none in our tests, it missed measured formation enthalpies by 0.05 eV per atom and volumes by 1.5% on average. Its competing phases and elements may have used any of our builds. Put on one zero, their energies agreed within 0.13 meV per atom in nine of ten, but about one magnetic run in fifty ended in another state."}, "notes": ["A learned potential took the relaxation's first steps, and DFT finished it. No distortion of lower symmetry was looked for, except any that an order of spins or orbitals brings, so the crystal may be unstable against one.", "The values with spin–orbit coupling rest on a further run, with no atom moved. All the others leave it out.", "The hull is built from a list of measured and predicted phases of these elements, in the same method. Most of those were relaxed by a learned potential and then loosely by DFT, which in a few left the potential's cell as it was.", "In our tests the cohesive energies of 22 transition metals missed by 0.4 eV per atom on average, and a compound carries its elements' errors in proportion.", "The states at the Fermi level are averaged over about 0.1 eV.", "The formation energy is relative to ω-Ti (lower in r²SCAN than its usual form), bcc Ta and bcc Mo."], "values": {"formation_energy_eV_per_atom": -0.092, "energy_above_hull_meV_per_atom": 40, "cohesive_energy_eV_per_atom": 6.18, "band_gap_eV": 0.0, "states_at_fermi_level_per_eV_per_atom": 1.02, "unenhanced_sommerfeld_coefficient_mJ_per_K2_per_mol_of_atoms": 2.4, "density_g_per_cm3": 10.75, "volume_Å3_per_atom": 16.72, "magnetic_order": "none", "formation_energy_with_spin_orbit_eV_per_atom": -0.095, "band_gap_with_spin_orbit_eV": 0.0, "states_at_fermi_level_with_spin_orbit_per_eV_per_atom": 1.02, "dimensions_of_bonding": 3, "is_polar": true, "nearest_neighbours_Å": {"Ta–Mo": 2.72, "Ti–Mo": 2.73}, "neighbours": {"Ti": "6 Mo (3 at 2.73 and 3 at 3.28 Å), 6 Ta (3 at 2.85 and 3 at 3.09 Å) and 2 Ti at 2.86 Å", "Ta": "6 Mo (3 at 2.72 and 3 at 3.30 Å), 6 Ti (3 at 2.85 and 3 at 3.09 Å) and 2 Ta at 2.86 Å", "Mo": "6 Ta (3 at 2.72 and 3 at 3.30 Å), 6 Ti (3 at 2.73 and 3 at 3.28 Å) and 2 Mo at 2.86 Å"}, "lowest_mixture_of_other_formulas": [{"formula": "TaMo", "space_group": "Pm-3m", "share_of_atoms": 0.667, "formation_energy_eV_per_atom": -0.199, "structure_is_from": "OQMD"}, {"formula": "Ti", "share_of_atoms": 0.333}], "energy_above_that_mixture_meV_per_atom": 40}, "structure": {"cell": {"a": 4.498, "c": 2.862}, "sites": [["Ti", "1a", 0, 0, 0], ["Ta", "1b", "1/3", "2/3", 0.4142], ["Mo", "1c", "2/3", "1/3", 0.701]], "relaxed_in": "r²SCAN", "before_relaxation": {"source": "a calculated one from the Alexandria database", "space_group": "P3m1", "cell": {"a": 4.517, "c": 2.864}, "sites": [["Ti", "1a", 0, 0, 0], ["Ta", "1b", "1/3", "2/3", 0.4088], ["Mo", "1c", "2/3", "1/3", 0.6992]]}}, "notes_on_the_results": {"notes": ["Another structure of this formula, one from OQMD in space group C2/m, lies 34 meV per atom below the crystal. That structure has a formation energy of −0.126 eV per atom and 16.7 Å³ per atom, and is listed with 6 atoms in its primitive cell. On its own mesh of k-points, that structure's gap is zero in r²SCAN.", "No lower state came from starting with parallel or opposed spins."]}, "run_times": {"relaxation_and_ground_state": ["The learned potential PET-MAD, first guess at the structure, which DFT may not use (3 atoms): 12 s on 4 vCPUs (Intel Xeon).", "r²SCAN single point, 13 runs: from 4 s (3 atoms, 768 k-points, light settings) to 17 s (6 atoms, 384 k-points, spin-polarised, light settings) on 4 vCPUs, summing to 1.9 min.", "r²SCAN relaxation (3 atoms, 832 k-points, 8 steps): 25 s on 4 vCPUs (Intel Xeon).", "r²SCAN relaxation (3 atoms, 4,608 k-points, 7 steps): 28 s on 16 vCPUs (Intel Xeon).", "r²SCAN single point with band energies (3 atoms, 1,050 k-points, bands at 449 k-points): 20 s on 4 vCPUs (Intel Xeon).", "r²SCAN single point with density of states (3 atoms, 3,087 k-points): 22 s on 4 vCPUs (Intel Xeon).", "r²SCAN+SOC single point with density of states (3 atoms, 3,087 k-points): 31 s on 16 vCPUs (Intel Xeon).", "Together these used 29 vCPU-minutes."]}}